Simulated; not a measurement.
{"formula": "In5Bi2", "space_group": "C2/m", "property": "pair of antisites", "of": {"defect": "Bi and In on each other's sites", "charge": 0}, "method": {"name": "r²SCAN+rVV10 supercell, relaxed in a fixed cell", "program": "dft", "known_error": "It wasn't checked against measurement; in our tests larger cells changed it by up to 0.52 eV, and may change it by more where the two atoms aren't neighbours or leave their sites."}, "notes": ["An element's sites are numbered in the order in which the structure lists them.", "The values leave out spin–orbit coupling."], "caution": "The crystal's structure or ground state is in some doubt; see the notes after the results.", "structure": {"cell": {"a": 16.36, "b": 6.802, "c": 7.671, "beta": 112.56}, "sites": [["In", "4g", 0, 0.2568, 0], ["In", "4i", 0.13, 0, 0.8661], ["In", "4i", 0.4364, 0, 0.6101], ["In", "8j", 0.2146, 0.2744, 0.2776], ["Bi", "4i", 0.0874, 0, 0.423], ["Bi", "4i", 0.3379, 0, 0.1626]], "relaxed_in": "r²SCAN+rVV10", "starting_structure": "a calculated one, made by putting other elements into a structure from the Materials Project or the Crystallography Open Database and relaxing it with the learned potential PET-OMat"}, "values": {"energy_to_exchange_two_nearby_atoms_eV": null}, "ground_state": {"method": "r²SCAN+rVV10", "program": "dft", "energy_above_hull_meV_per_atom": 63, "magnetic_order": "none"}, "notes_on_the_results": {"notes": ["Its energy isn't settled. Of the 28 atoms over 5.1 Å away, it moves 19 by more than the 0.5 Å that is allowed. The largest such move is Bi's 1.89 Å, so the supercell may be too small for it, or the crystal unstable. The crystal itself has a lower form, into which the defect lets it relax. With both atoms back on their own sites, the supercell of 56 atoms relaxes to 4 meV per atom under the crystal, or 0.23 eV in all. There In has moved furthest, by 2.08 Å, and to within 0.1 Å the space group is P1. In a metal, so small a gain may come from the sampling of k-points. In a supercell of 56 atoms that repeats every 10.3 Å, the calculation gave −0.17 eV for the exchange of Bi1–In4 (3.52 Å). The swap is set against the supercell relaxed without it, which lies 0.23 eV under the undistorted crystal. A lone swap's energy in this crystal may be very different, so nothing here counts as a value. A learned potential (PET-OMat) gave DFT its first guess.", "The remaining notes are on the crystal's structure and ground state.", "The crystal's relaxation moved far from the starting structure.", "Started from a learned potential's guess instead, DFT relaxes the crystal into another form, with space group C2/m and 28.24 Å³ per atom, which is 24 meV per atom lower, and which the energy above the hull doesn't count."]}, "run_times": {"this_property": ["The learned potential PET-OMat, relaxations of a supercell with an antisite pair (56 atoms, 13 defect positions): 3.0 min on 16 vCPUs (AMD EPYC).", "r²SCAN+rVV10 relaxation in a fixed cell, 17 runs (56 atoms, 12 k-points): from 93 s (8 steps) to 10 min (24 steps) on 16 vCPUs, summing to 74 min.", "r²SCAN+rVV10 single point, 6 runs: from 30 s (14 atoms, 384 k-points) to 8.9 min (56 atoms, 96 k-points) on 16 vCPUs, summing to 30 min.", "r²SCAN+rVV10 single point (14 atoms, 48 k-points): 15 s on 4 vCPUs (Intel Xeon).", "Together these used 28 vCPU-hours.", "Its runs, timed or not, include those on the perfect crystal."]}}